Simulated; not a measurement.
{"formula": "GaTe", "space_group": "P6_3/mmc", "property": "Seebeck coefficient against doping and temperature", "of": {"carriers": "electrons"}, "method": {"name": "Boltzmann equation at a constant relaxation time, on HSE06's bands with spin–orbit coupling, as our own script fitted them to its levels and r²SCAN's", "program": "The DFT code and BoltzTraP2 26.3.1", "known_error": "In our tests on 16 doped crystals with gaps under 1 eV in r²SCAN, it missed 66 measured coefficients by 20 μV/K in the median, and nine in ten by under 70. Our checks add no k-points between the lines that a note describes, so a value can occasionally be off by several times what they show, above all where many bands cross near an edge, as in a supercell."}, "notes": ["Each mass is that of one parabolic band with as many electrons and the same conductivity or Seebeck coefficient. Those are of the electrons alone, and count the undoped crystal's own among them.", "The values without an axis are for grains of all orientations side by side.", "While one sign of carrier conducts, the coefficient depends on how the relaxation time changes with energy, and not on its length. The second set of values has scattering in proportion to the density of states, which in doped crystals missed measurements by more, nearly always falling short, and sometimes had the wrong sign.", "The highest power factor is sought among the dopings of 10¹⁷ to 10²¹ per cm³ that give the coefficient the carriers' own sign, and leave the Fermi level within 0.5 eV of the gap.", "Doping only moves the Fermi level in the static crystal's bands, which is crude at 10²¹ per cm³. Phonon drag and polarons are left out, and whether the crystal can be so doped or so heated isn't calculated.", "The remaining notes are on the crystal's structure and ground state.", "Without spin–orbit coupling, a narrow gap in r²SCAN+rVV10 of a compound of Sb, Te, Hg or Tl can be too wide as well as too narrow."], "caution": "Some of these results are doubtful; see the notes after them.", "structure": {"cell": {"a": 4.068, "c": 16.987}, "sites": [["Ga", "4f", "1/3", "2/3", 0.1786], ["Te", "4f", "1/3", "2/3", 0.6044]], "relaxed_in": "r²SCAN+rVV10", "starting_structure": "a calculated one from the Materials Project"}, "values": {"net_doping_per_cm3": [1e+18, 1e+19, 1e+20, 1e+21], "seebeck_coefficient_microvolt_per_K": {"300 K": [-427, -234, -81, null], "600 K": [-518, -322, -143, null], "900 K": [-488, -373, -187, -67]}, "seebeck_coefficient_with_scattering_by_density_of_states_microvolt_per_K": {"300 K": [-381, -191, -53, null], "600 K": [-468, -274, -102, null], "900 K": [-379, -321, -139, -4]}, "seebeck_coefficient_by_axis_microvolt_per_K": {"a": {"300 K": [-427, -234, -82, null], "600 K": [-519, -323, -145, null], "900 K": [-533, -377, -191, -76]}, "c": {"300 K": [-427, -234, -80, null], "600 K": [-516, -320, -139, null], "900 K": [-392, -364, -176, null]}}, "conductivity_over_relaxation_time_1e18_per_ohm_m_s": {"300 K": [0.1, 1.0, 9.7, null], "600 K": [0.098, 0.97, 9.4, null], "900 K": [0.11, 0.93, 9.0, 67]}, "conductivity_over_relaxation_time_by_axis_1e18_per_ohm_m_s": {"a": {"300 K": [0.11, 1.1, 10, null], "600 K": [0.1, 1.0, 9.9, null], "900 K": [0.11, 0.99, 9.6, 80]}, "c": {"300 K": [0.093, 0.92, 8.8, null], "600 K": [0.088, 0.88, 8.4, null], "900 K": [0.1, 0.82, 7.8, null]}}, "undoped_seebeck_coefficient_microvolt_per_K": {"600 K": -60, "900 K": -71}, "undoped_seebeck_coefficient_with_scattering_by_density_of_states_microvolt_per_K": {"600 K": 237, "900 K": 129}, "undoped_seebeck_coefficient_by_axis_microvolt_per_K": {"a": {"600 K": -408, "900 K": -316}, "c": {"600 K": 291, "900 K": 194}}, "undoped_conductivity_over_relaxation_time_1e18_per_ohm_m_s": {"600 K": 0.0022, "900 K": 0.051}, "undoped_conductivity_over_relaxation_time_by_axis_1e18_per_ohm_m_s": {"a": {"600 K": 0.0017, "900 K": 0.039}, "c": {"600 K": 0.0033, "900 K": 0.073}}, "undoped_carriers_of_each_sign_per_cm3": {"600 K": 1.2e+16, "900 K": 2.9e+17}, "fermi_level_above_the_conduction_band_bottom_eV": {"300 K": [-0.06, 0.0, 0.12, null], "600 K": [-0.18, -0.06, 0.1, null], "900 K": [-0.32, -0.14, 0.07, 0.49]}, "conductivity_mass_in_electron_masses": {"300 K": [0.28, 0.28, 0.29, null], "600 K": [0.29, 0.29, 0.3, null], "900 K": [0.3, 0.3, 0.31, 0.42]}, "seebeck_mass_in_electron_masses": {"300 K": [0.6, 0.6, 0.61, null], "600 K": [0.61, 0.61, 0.61, null], "900 K": [0.61, 0.61, 0.61, 0.76]}, "highest_power_factor_over_relaxation_time_1e10_W_per_m_K2_s": {"300 K": 7.1, "600 K": 19, "900 K": 33}, "doping_at_that_power_factor_per_cm3": {"300 K": 4e+19, "600 K": 1e+20, "900 K": 2e+20}, "seebeck_coefficient_at_that_power_factor_microvolt_per_K": {"300 K": -131, "600 K": -138, "900 K": -145}, "gap_of_these_bands_eV": 0.78}, "ground_state": {"method": "r²SCAN+rVV10", "program": "dft", "energy_above_hull_meV_per_atom": 0, "magnetic_order": "none"}, "notes_on_the_results": {"notes": ["The bands are r²SCAN's, corrected by a fit to HSE06's own levels at 35 k-points. Near the edges the fit misses a point that is left out of it by about 1 meV, on average.", "The bands have a gap of 0.78 eV, against a gap of 0.44 eV in r²SCAN with spin–orbit coupling. HSE06 was made self-consistent on a thin k-mesh, which can widen a narrow gap by about 0.05 eV.", "The sums count the calculated bands' states within 1.2 eV of the band edges, with BoltzTraP2's limit on the Fermi function's argument (fd._FD_XMAX) set to 60. For the second set, our script finds the mean squared velocity at each energy in bins of 0.005 meV, on up to eight randomly shifted k-meshes.", "BoltzTraP2 interpolated the bands from 162 k-points that symmetry leaves distinct, and misses further points near the edges by about 1 meV. The crystal's lattice planes lie up to 17.0 Å apart, so each k-point near a band edge was put on a line of 12 across the zone, at right angles to those planes. As a check, the sums were repeated with lines of half as many, and with a Fourier series that is smoother from one line to the next, each time with other random shifts. That changes the given tables of Seebeck coefficients and conductivities by 3% or less, with a coefficient's size taken as at least 86 μV/K and at most 500. Any that it changes by over 5%, or doesn't give, is null, as is an axis's coefficient wherever its conductivity is. So is any mass or power factor that rests on one, or itself changes by over 10%, or whose best doping isn't settled.", "The undoped crystal's own electrons and holes change the coefficient by 10 μV/K or more up to 10¹⁸ per cm³ at 900 K, and the second set's often at heavier doping and lower temperature too. Those values hang on the gap, and on giving electrons and holes the same relaxation time.", "The undoped values hang on the gap, and the coefficient above all on the assumption that electrons and holes have the same relaxation time. At 600 and 900 K the two sets disagree even in its sign, so the bands alone don't settle it. At 600 K they hold only for a perfect crystal, since a real one's defects can outnumber so few carriers. At 300 K so few carriers cross the gap that they aren't given.", "A Seebeck coefficient is also null where the Fermi level would lie over 0.5 eV beyond the gap, which wasn't calculated."]}, "run_times": {"this_property": ["r²SCAN single point, 2 runs (8 atoms): 4 s (72 k-points) and 5 s (243 k-points) on 4 vCPUs (AMD EPYC).", "r²SCAN single point with band energies, 3 runs (8 atoms, 128 k-points): from 6 s (bands at 10 k-points) to 14 s (bands at 79 k-points) on 4 vCPUs (AMD EPYC), summing to 27 s.", "r²SCAN+SOC single point with band energies, 4 runs (8 atoms, 98 k-points): from 25 s (bands at 24 k-points) to 2.5 min (bands at 93 k-points) on 16 vCPUs, summing to 4.1 min.", "r²SCAN+SOC single point with band energies (8 atoms, 98 k-points, bands at 4 k-points): 49 s on 4 vCPUs (AMD EPYC).", "Gaussian-process model of a hybrid's correction to the bands, 3 runs: 1 to 2 s each on 4 vCPUs (AMD EPYC), summing to 4 s.", "HSE06+SOC single point with band energies, 2 runs (8 atoms, 16 k-points, light settings): 4.3 min (bands at 13 k-points) and 10 min (bands at 18 k-points) on 16 vCPUs (AMD EPYC).", "BoltzTraP2, band interpolation and Boltzmann transport, 3 runs (8 atoms, 9 bands): from 15 s (162 irreducible k-points) to 20 s (123 irreducible k-points) on 4 vCPUs (AMD EPYC), summing to 52 s.", "Together these used 5.1 vCPU-hours."]}}